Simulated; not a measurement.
{"material": "amorphous SiO₂/largely crystalline HfO₂ with an oxide layer of 50% Al and 50% Dy, at 3.6×10¹⁴ cations/cm²", "family": "thinner and thicker dipole layers between amorphous silica and largely crystalline hafnia", "design": {"dopant": "Al", "codopant": "Dy", "share": 50, "cations": 4}, "added_cations_1e14_per_cm2": {"Al": 1.81, "Dy": 1.81}, "method": "Learned potentials made this structure. NEP89 quenched the two films, and PET-MAD relaxed them, and then, with every mass set to 25 u, melted the middle of the stack at 5000 K, held it at 3200 K for 4.5 ps, cooled it to 1400 K in 9 ps and then to 100 K, and relaxed it. r²SCAN in our DFT code at 500 eV (PAW, Γ point, dipole correction) then relaxed it for up to 12 steps, towards 0.12 eV/Å. Atoms tagged 0 stayed where the potentials put them, and those tagged 2 moved as one body. The undoped stacks' and crystalline oxides' values were calculated beforehand in our DFT code, with the same PAW files. A threshold shift is the vacuum step of a blank, which is the same stack with a layer of HfO₂, less this stack's. The learned potential is poor for open 4f shells, so it melted Y in place of Dy, and only the DFT relaxation tells the two apart. There Dy is trivalent, with its 4f electrons held in the core, so their levels are left out of the gap. The blank's layer has as many cations as this one. What HSE06 adds to the blank is taken from a blank with eight. No cell was tested for whether bonds still join the silica to the hafnia.", "check_against_measurements": "At this dose the method failed its check. With La, Al and Y, mean shifts from the blank were 0.165 V off, where predicting no shift gives 0.166, though the three came out in the measured order. From the stack with no layer, which wasn't the check's zero, they were 0.05 V off. The measured values were interpolated or scaled from other doses, and the other elements and quantities are unchecked at this one. Measured with Al alone, in other stacks: +40 mV for each 10¹⁴/cm² (Suarez-Segovia et al., IEEE Electron Device Letters), and +0.12 V for 0.56 nm of its oxide (Zheng et al., IEEE Transactions on Electron Devices, 2022). Measured with Dy alone, in other stacks: about −0.25 V from a 1 nm cap, of which an unknown share reached the interface (Van Elshocht et al., Journal of Vacuum Science and Technology B 27, 209, 2009).", "limits": "There is no silicon channel, gate metal or fixed charge, and the layer was put at the interface by hand. The potentials have no explicit long-range electrostatics. PET-MAD's energies favour large dipoles more than r²SCAN's do, so it probably exaggerates differences between layers. The slab's free faces can set its gap. The melt's height is fixed by an assumed volume for each oxide, which the added thickness mostly repeats.", "note": "This is one small glass. Its step scatters from glass to glass by 0.6 to 1.2 V, depending on the layer, so only the mean of many is a prediction. A state's shares are as our DFT code divides it among the atoms, and another division would give other shares.", "caution": "Some of these results are doubtful; see the notes after them.", "zero_of_the_shifts": "The blank only adds HfO₂ to HfO₂, which should shift nothing, yet its vacuum step lies 0.21 ± 0.05 V from that of the stack with no layer, for an unknown cause. So the zero of these shifts is unsure by about that much, and those from the blank were mostly more negative than the measured ones. This layer's mean shift is negative from the blank and positive from the stack with no layer, so the calculation doesn't show which way it moves a threshold.", "threshold_shift_of_all_cells_V": {"mean": -0.112, "standard_error": 0.088, "cells": 124, "mean_from_the_stack_with_no_layer": 0.103}, "r2SCAN": {"vacuum_step_hafnia_less_silica_eV": -1.615, "slab_gap_eV": 3.364, "highest_filled_state_shares": {"O": 0.93, "Si": 0.06, "Hf": 0.0, "Dy": 0.01, "Al": 0.0}, "lowest_empty_state_shares": {"O": 0.39, "Si": 0.0, "Hf": 0.61, "Dy": 0.0, "Al": 0.0}, "threshold_shift_V": 0.922, "largest_force_left_eV_per_angstrom": 0.015, "dopants": {"Al": {"effective_coordination_number": 3.7, "oxygen_bond_angstrom": 1.772, "share_of_its_oxygens_on_Si": 0.5, "share_of_its_oxygens_on_Hf": 0.5}, "Dy": {"effective_coordination_number": 5.51, "oxygen_bond_angstrom": 2.247, "share_of_its_oxygens_on_Si": 0.6, "share_of_its_oxygens_on_Hf": 0.5}}, "Si_O_Si_bridges": 40, "oxygens_on_one_Si": 15, "O_O_bonds": 0}, "structure_from_the_learned_potentials": {"cell_angstrom": [10.5, 10.5, 28.0], "elements": "O Si O O Si O O O O O O O Si Si O O Si Si O O Si O O O O O O Si Si O Si Si O Si Si Si O Si O O O Si Si O O O O O Si Si O O Si Si O O O O O O Si O O O O Si O O O O Si O O O O Hf O O Hf O O O O O O O Hf O O O O O O Hf O O O O Hf O O O Hf Hf O O Hf Hf O O O O O O O O Hf O Hf O Hf Hf O Hf O Hf O Hf O Hf Hf O Hf O O Hf O Hf Hf O O Hf O Hf O O O Dy Al Dy O O O Al", "tags": "1110101000100111000001001001111110110001010111110001001000010100101100101222221122111122212121221122121111222111111212221222212121112121222112111111111111", "positions_angstrom": [[2.832, 1.977, 9.342], [0.726, 8.295, 10.932], [9.092, 2.936, 11.339], [10.174, 3.996, 5.345], [4.728, 0.265, 11.253], [6.128, 1.006, 5.823], [5.769, 5.213, 11.279], [4.032, 7.667, 8.446], [0.287, 7.834, 7.661], [8.171, 8.088, 8.01], [3.741, 1.113, 12.221], [9.475, 1.37, 5.736], [5.433, 10.312, 6.717], [3.116, 3.465, 9.391], [9.994, 8.705, 9.974], [1.652, 9.263, 11.859], [9.619, 8.668, 8.411], [2.504, 10.096, 6.979], [2.319, 4.42, 5.723], [2.261, 8.677, 6.177], [0.765, 8.012, 6.116], [6.975, 7.116, 10.098], [1.303, 0.606, 6.606], [10.314, 9.224, 5.506], [6.663, 7.003, 12.982], [5.412, 8.695, 6.4], [7.575, 3.194, 5.647], [9.741, 6.079, 12.582], [6.744, 0.236, 13.32], [1.258, 2.652, 11.582], [6.929, 6.318, 11.536], [8.672, 1.386, 11.322], [0.04, 4.313, 9.834], [4.936, 7.294, 7.142], [4.2, 5.254, 11.733], [0.053, 3.628, 11.324], [6.409, 2.52, 7.949], [6.594, 1.3, 9.01], [6.242, 6.45, 7.589], [0.137, 4.763, 12.49], [8.523, 5.543, 8.569], [2.347, 8.938, 15.064], [10.264, 0.127, 6.39], [7.986, 1.15, 9.811], [8.433, 5.736, 11.697], [7.693, 9.8, 14.169], [7.475, 1.376, 12.431], [9.825, 0.402, 11.818], [9.132, 2.937, 6.053], [0.816, 5.0, 5.977], [6.099, 10.469, 8.2], [1.956, 7.692, 10.004], [6.217, 2.586, 6.324], [9.75, 4.507, 8.443], [0.129, 7.259, 11.972], [9.269, 3.171, 7.657], [0.504, 5.069, 7.575], [4.152, 6.164, 6.266], [0.719, 6.55, 5.413], [3.975, 9.312, 10.698], [3.755, 4.588, 6.496], [5.753, 9.995, 12.263], [2.544, 9.824, 8.571], [3.454, 4.271, 8.06], [3.443, 8.896, 13.88], [7.463, 6.754, 8.582], [3.68, 6.748, 11.968], [5.44, 1.258, 10.206], [3.888, 0.28, 6.576], [4.923, 3.544, 5.998], [3.142, 8.599, 9.391], [9.679, 10.195, 7.853], [2.845, 2.802, 17.043], [2.686, 2.429, 20.635], [10.46, 2.421, 20.83], [4.09, 7.671, 21.125], [2.718, 0.672, 22.586], [7.97, 0.673, 22.586], [4.711, 3.929, 17.433], [8.643, 6.218, 16.565], [10.454, 5.918, 20.834], [7.964, 4.172, 22.601], [0.597, 4.652, 15.198], [6.073, 7.366, 16.029], [1.349, 0.164, 18.348], [3.543, 4.202, 19.064], [9.337, 4.168, 21.125], [2.714, 4.17, 22.596], [0.279, 0.666, 22.645], [7.273, 4.495, 14.806], [2.677, 5.915, 20.638], [10.379, 1.817, 14.5], [7.927, 5.916, 20.64], [8.145, 5.907, 18.459], [7.937, 2.432, 20.64], [10.46, 9.416, 20.826], [0.823, 5.648, 17.669], [1.536, 8.043, 18.603], [1.428, 2.42, 22.218], [7.967, 7.669, 22.591], [9.164, 7.605, 19.024], [5.525, 7.676, 22.655], [3.035, 9.474, 18.373], [4.187, 2.501, 13.733], [2.459, 2.157, 14.41], [9.006, 4.184, 18.939], [4.09, 4.172, 21.125], [6.679, 2.424, 22.222], [5.206, 9.42, 20.833], [3.815, 5.743, 17.001], [9.255, 0.527, 18.97], [1.656, 7.485, 15.337], [3.766, 0.786, 18.963], [5.9, 1.309, 14.307], [9.888, 8.872, 16.611], [0.275, 7.669, 22.65], [7.33, 6.47, 14.804], [5.53, 0.672, 22.648], [9.342, 7.667, 21.122], [5.523, 4.172, 22.654], [8.738, 2.275, 18.191], [4.096, 0.674, 21.121], [2.715, 7.669, 22.593], [6.674, 5.921, 22.225], [5.211, 2.424, 20.832], [1.037, 2.861, 15.655], [5.203, 5.924, 20.839], [10.294, 9.221, 18.431], [2.684, 9.419, 20.637], [2.446, 6.132, 18.519], [0.13, 6.392, 15.895], [8.401, 1.575, 16.339], [1.426, 9.416, 22.217], [4.107, 4.281, 13.015], [7.936, 9.419, 20.638], [2.074, 2.04, 18.647], [0.272, 4.168, 22.651], [9.347, 0.668, 21.12], [6.677, 9.421, 22.219], [0.247, 2.508, 17.617], [1.176, 9.988, 14.654], [1.423, 5.916, 22.222], [6.171, 5.621, 18.126], [6.911, 2.727, 15.517], [4.164, 7.683, 18.733], [4.929, 3.284, 15.538], [3.345, 4.512, 10.558], [1.283, 0.887, 12.741], [5.143, 6.881, 17.381], [9.532, 10.408, 15.087], [9.347, 6.584, 14.099], [6.641, 3.013, 17.521], [3.15, 9.354, 16.445], [3.227, 8.374, 12.276]]}, "structure_after_r2SCAN": {"cell_angstrom": [10.5, 10.5, 28.0], "elements": "O Si O O Si O O O O O O O Si Si O O Si Si O O Si O O O O O O Si Si O Si Si O Si Si Si O Si O O O Si Si O O O O O Si Si O O Si Si O O O O O O Si O O O O Si O O O O Si O O O O Hf O O Hf O O O O O O O Hf O O O O O O Hf O O O O Hf O O O Hf Hf O O Hf Hf O O O O O O O O Hf O Hf O Hf Hf O Hf O Hf O Hf O Hf Hf O Hf O O Hf O Hf Hf O O Hf O Hf O O O Dy Al Dy O O O Al", "tags": "1110101000100111000001001001111110110001010111110001001000010100101100101222221122111122212121221122121111222111111212221222212121112121222112111111111111", "positions_angstrom": [[2.803, 1.954, 9.31], [0.659, 8.191, 10.924], [9.014, 2.848, 11.392], [10.174, 3.996, 5.345], [4.607, 0.247, 11.181], [6.128, 1.006, 5.823], [5.624, 5.181, 11.157], [4.032, 7.667, 8.446], [0.287, 7.834, 7.661], [8.171, 8.088, 8.01], [3.591, 1.062, 12.147], [9.475, 1.37, 5.736], [5.433, 10.312, 6.717], [3.05, 3.448, 9.358], [9.954, 8.681, 9.977], [1.571, 9.161, 11.856], [9.619, 8.668, 8.411], [2.504, 10.096, 6.979], [2.319, 4.42, 5.723], [2.261, 8.677, 6.177], [0.765, 8.012, 6.116], [6.936, 7.106, 10.086], [1.303, 0.606, 6.606], [10.314, 9.224, 5.506], [6.479, 6.92, 12.926], [5.412, 8.695, 6.4], [7.575, 3.194, 5.647], [9.584, 5.996, 12.56], [6.546, 0.165, 13.296], [1.156, 2.56, 11.596], [6.8, 6.257, 11.483], [8.579, 1.305, 11.362], [-0.026, 4.254, 9.854], [4.936, 7.294, 7.142], [4.075, 5.224, 11.678], [-0.033, 3.553, 11.336], [6.409, 2.52, 7.949], [6.594, 1.3, 9.01], [6.242, 6.45, 7.589], [0.008, 4.697, 12.494], [8.523, 5.543, 8.569], [2.077, 8.769, 15.045], [10.264, 0.127, 6.39], [7.956, 1.108, 9.83], [8.284, 5.635, 11.674], [7.412, 9.686, 14.181], [7.37, 1.274, 12.456], [9.689, 0.281, 11.864], [9.132, 2.937, 6.053], [0.816, 5.0, 5.977], [6.099, 10.469, 8.2], [1.881, 7.635, 9.955], [6.217, 2.586, 6.324], [9.75, 4.507, 8.443], [-0.01, 7.167, 11.94], [9.269, 3.171, 7.657], [0.504, 5.069, 7.575], [4.152, 6.164, 6.266], [0.719, 6.55, 5.413], [3.87, 9.272, 10.68], [3.755, 4.588, 6.496], [5.58, 9.94, 12.221], [2.544, 9.824, 8.571], [3.454, 4.271, 8.06], [3.241, 8.742, 13.926], [7.463, 6.754, 8.582], [3.578, 6.718, 11.931], [5.403, 1.237, 10.193], [3.888, 0.28, 6.576], [4.923, 3.544, 5.998], [3.073, 8.553, 9.367], [9.679, 10.195, 7.853], [2.545, 2.558, 16.982], [2.156, 2.218, 20.61], [9.93, 2.209, 20.805], [3.56, 7.459, 21.1], [2.188, 0.461, 22.561], [7.44, 0.461, 22.561], [4.352, 3.733, 17.398], [8.312, 6.065, 16.54], [9.924, 5.706, 20.809], [7.434, 3.96, 22.576], [0.31, 4.522, 15.166], [5.708, 7.159, 15.994], [0.924, -0.03, 18.311], [3.086, 3.96, 19.015], [8.807, 3.956, 21.1], [2.184, 3.958, 22.57], [-0.251, 0.454, 22.62], [6.988, 4.413, 14.749], [2.147, 5.704, 20.613], [10.18, 1.672, 14.462], [7.397, 5.704, 20.615], [7.732, 5.716, 18.412], [7.407, 2.22, 20.614], [9.93, 9.204, 20.801], [0.436, 5.432, 17.651], [1.101, 7.835, 18.555], [0.898, 2.209, 22.192], [7.437, 7.457, 22.566], [8.701, 7.421, 18.991], [4.995, 7.464, 22.63], [2.598, 9.263, 18.359], [3.952, 2.457, 13.652], [2.235, 2.101, 14.342], [8.574, 3.992, 18.909], [3.56, 3.96, 21.1], [6.149, 2.212, 22.197], [4.676, 9.208, 20.808], [3.421, 5.521, 16.965], [8.807, 0.335, 18.92], [1.369, 7.328, 15.347], [3.331, 0.571, 18.96], [5.662, 1.257, 14.222], [9.542, 8.712, 16.564], [-0.255, 7.457, 22.625], [7.052, 6.381, 14.779], [5.0, 0.46, 22.622], [8.812, 7.455, 21.097], [4.993, 3.96, 22.629], [8.412, 2.094, 18.107], [3.566, 0.462, 21.096], [2.185, 7.457, 22.567], [6.144, 5.709, 22.2], [4.681, 2.213, 20.807], [0.794, 2.739, 15.61], [4.673, 5.712, 20.814], [9.87, 9.029, 18.406], [2.154, 9.207, 20.612], [2.05, 5.915, 18.486], [-0.185, 6.246, 15.872], [8.125, 1.485, 16.23], [0.896, 9.204, 22.192], [4.009, 4.249, 12.962], [7.406, 9.207, 20.613], [1.709, 1.852, 18.59], [-0.258, 3.956, 22.626], [8.817, 0.456, 21.095], [6.147, 9.209, 22.194], [-0.079, 2.342, 17.562], [0.928, 9.824, 14.604], [0.893, 5.704, 22.196], [5.761, 5.43, 18.08], [6.623, 2.649, 15.466], [3.729, 7.462, 18.69], [4.638, 3.186, 15.496], [3.161, 4.493, 10.545], [1.131, 0.766, 12.737], [4.732, 6.685, 17.322], [9.287, 10.278, 15.033], [9.119, 6.491, 14.066], [6.315, 2.85, 17.469], [2.82, 9.205, 16.448], [3.168, 8.341, 12.274]]}, "notes_on_the_results": {"known_limit": "Where our DFT code holds a lanthanide's 4f shell in the core, it uses pslibrary's PAW files with an added f projector. That projector was set by agreement with VASP, so a repeat in VASP isn't wholly independent. "}, "run_times": ["melt and quench of 2 cells with the learned potential PET-MAD, 64 runs (154 atoms): 1,965 to 4,939 s each on 4 vCPUs (AMD EPYC, Intel Xeon).", "r²SCAN relaxation in our DFT code, 126 runs (154 atoms): 100 to 594 s each on 16 vCPUs (AMD EPYC, Intel Xeon).", "HSE06 single point in our DFT code, 4 runs (154 atoms): 413 to 609 s each on 16 vCPUs (AMD EPYC)."]}